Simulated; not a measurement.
{"formula": "SnO", "space_group": "Pca2_1", "property": "electronic permittivity and Born charges", "method": {"name": "HSE06 perturbation theory, with the ions held, on the structure from r²SCAN+rVV10", "program": "dft", "known_error": "In our tests of HSE06 on 19 crystals without moments, the electronic permittivity was typically 2% from the measured one, and at worst 35% too low."}, "notes": ["The indices and the reflectance, at normal incidence, hold well below the gap and above the vibrations, and the polarisability is by Clausius and Mossotti's relation. A single permittivity is a mean over directions, and the single index and the reflectance follow from the mean electronic permittivity. The principal indices are listed lowest first, and the birefringence is their spread.", "Tensors have x along a and y in the plane of a and b, and a Born tensor is that of the atom at its site's listed position, with a row for each direction of the field.", "The structure's stability wasn't tested in HSE06.", "The values leave out spin–orbit coupling.", "The remaining notes are on the crystal's structure and ground state.", "The gap in r²SCAN+rVV10 is typically 20 to 30% too narrow, by our tests."], "caution": "The crystal's structure or ground state is in some doubt; see the notes after the results.", "values": {"electronic_permittivity": 5.99, "refractive_index": 2.45, "principal_refractive_indices": [2.425, 2.451, 2.467], "birefringence": 0.042, "reflectance_below_the_gap": 0.176, "electronic_polarisability_Å3_per_formula_unit": 5.67, "electronic_permittivity_tensor": [[6.01, 0, 0], [0, 5.88, 0], [0, 0, 6.09]], "born_charges_e": [{"site": "Sn", "mean": 2.76, "tensor": [[2.67, -0.06, 0.27], [-0.22, 2.88, 0.04], [0.16, 0.29, 2.74]]}, {"site": "O", "mean": -2.76, "tensor": [[-2.67, -1.07, -0.3], [-0.52, -2.88, 0.73], [-0.73, 0.85, -2.74]]}]}, "measured": ["Measured on SnO (P4/nmm): refractive index 2.78 (at 589 nm)."], "structure": {"cell": {"a": 5.343, "b": 5.617, "c": 5.07}, "sites": [["Sn", "4a", 0.0211, 0.2296, 0], ["O", "4a", 0.1267, 0.1008, 0.3729]], "relaxed_in": "r²SCAN+rVV10", "starting_structure": "a calculated one from the Alexandria database"}, "ground_state": {"method": "r²SCAN+rVV10", "program": "dft", "energy_above_hull_meV_per_atom": 59, "magnetic_order": "none"}, "notes_on_the_results": {"notes": ["Light that passes straight through the layers has indices of 2.451 and 2.467, which differ by 0.015.", "The remaining notes are on the crystal's structure and ground state.", "Another structure of this formula, a measured one (COD 1100021) in space group P4/nmm, lies 20 meV per atom below the crystal."]}, "run_times": {"this_property": ["HSE06 single point (8 atoms, 36 k-points): 20 s on 16 vCPUs (Intel Xeon).", "HSE06 DFPT permittivity and Born charges with their ground state (8 atoms, 36 k-points, further k-points of its own for the field's response): 69 s on 16 vCPUs (Intel Xeon).", "Together these used 24 vCPU-minutes."]}}